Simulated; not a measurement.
{"formula": "TiNiSi", "space_group": "Pnma", "property": "plasma frequency and Fermi velocity", "method": {"name": "r²SCAN", "program": "The DFT code and BoltzTraP2 26.3.1", "known_error": "In our tests on 28 metals, its plasma frequencies missed the measured ones by 13% in the median and were mostly too high, most of all in the magnets Fe and FeSn, at 1.7 and 2.6 times the measured."}, "notes": ["BoltzTraP2 interpolated the bands from 1456 irreducible k-points. The sums over the Fermi surface are at 300 K, without spin–orbit coupling. The plasma frequency is Drude's, unscreened. All electrons are taken to have one mean free path λ, which isn't calculated. Correlations that make electrons heavier are left out."], "caution": "Some of these results are doubtful; see the notes after them.", "values": {"plasma_frequency_eV": 1.02, "rms_fermi_velocity_1e5_m_per_s": 2.28, "resistivity_times_mean_free_path_1e-16_ohm_m2": 113, "lowest_plasma_frequency_eV": 0.86, "highest_plasma_frequency_eV": 1.22, "resistivity_times_mean_free_path_along_best_axis_1e-16_ohm_m2": 81.8, "resistivity_times_mean_free_path_along_worst_axis_1e-16_ohm_m2": 144}, "structure": {"cell": {"a": 6.128, "b": 3.642, "c": 6.966}, "sites": [["Ti", "4c", 0.0218, 0.25, 0.1814], ["Ni", "4c", 0.14, 0.25, 0.5604], ["Si", "4c", 0.2667, 0.25, 0.8787]], "relaxed_in": "r²SCAN", "starting_structure": "a measured one from the Crystallography Open Database"}, "ground_state": {"method": "r²SCAN", "program": "dft", "energy_above_hull_meV_per_atom": 0, "magnetic_order": "none"}, "notes_on_the_results": {"notes": ["The plasma frequency is 1.22 eV along b, 0.94 along c and 0.86 along a, with a root mean square of 1.02.", "The resistivity times λ is 81.8 × 10⁻¹⁶ Ω m² along b, 134 along c and 144 along a, with a harmonic mean of 113.", "These figures aren't quite converged: between the two densest k-meshes that were used, the lowest, the middle and the highest plasma frequency differ by 0.03, 0.04 and 0.04 eV, and their root mean square by 4%.", "In this method it has few carriers, whose number rests on a slight overlap of the bands, so these figures are only rough.", "The remaining notes are on the crystal's structure and ground state.", "Learned potentials relaxed some other structures of this formula and put them higher, and DFT didn't calculate them, so one may still be lower."]}, "run_times": {"this_property": ["r²SCAN single point with band energies, 8 runs (12 atoms, 320 k-points): from 10 s (bands at 96 k-points) to 28 s (bands at 728 k-points) on 16 vCPUs, summing to 2.8 min.", "BoltzTraP2, band interpolation and Boltzmann transport, 4 runs (12 atoms, 8 bands): from 4 s (96 irreducible k-points) to 12 s (1,456 irreducible k-points) on 4 vCPUs (AMD EPYC), summing to 25 s.", "Together these used 46 vCPU-minutes."]}}